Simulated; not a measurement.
{"formula": "SrCaI2Br2", "space_group": "C2/m", "property": "spin–orbit splittings at the band edges", "method": {"name": "r²SCAN with spin–orbit coupling", "program": "dft", "known_error": "In our tests on 11 semiconductors with no atom heavier than tellurium, r²SCAN's split-off energies were typically 5% under the measured ones (in Carrier and Wei, arXiv:cond-mat/0403409), while its gaps are usually too narrow, and its spin splittings have had only one test against measurement (Sakano et al., arXiv:1205.3005)."}, "notes": ["The bands, and so the gap, were made self-consistent with spin–orbit coupling, with no atom moved.", "The crystal has an inversion, which with time reversal keeps every level twofold, so no band's spins are split.", "Coordinates of k are in the reciprocal axes of the conventional cell.", "The remaining notes are on the crystal's structure and ground state.", "The gap of a halide in r²SCAN+rVV10 is typically 25 to 35% too narrow, by our tests.", "With spin–orbit coupling a gap in r²SCAN+rVV10 is usually too narrow, so it needn't be nearer the real one than the gap without."], "caution": "Some of these results are doubtful; see the notes after them.", "values": {"r²SCAN_gap_without_the_coupling_eV": 4.29, "r²SCAN_gap_with_the_coupling_eV": 4.08, "valence_top_at": "Γ", "conduction_bottom_at": "zone-boundary point k = (1, 0, 0)", "valence_spin_splitting_meV": 0, "valence_spin_splitting_coefficient_α_eV_Å": 0, "conduction_spin_splitting_meV": 0, "conduction_spin_splitting_coefficient_α_eV_Å": 0}, "structure": {"cell": {"a": 15.292, "b": 4.503, "c": 7.777, "beta": 118.59}, "sites": [["Sr", "2a", 0, 0, 0], ["Ca", "2d", 0, 0.5, 0.5], ["I", "4i", 0.1363, 0, 0.7787], ["Br", "4i", 0.3878, 0, 0.713]], "relaxed_in": "r²SCAN+rVV10", "starting_structure": "a calculated one, made by putting other elements into a structure from the Materials Project or the Crystallography Open Database and relaxing it with the learned potential PET-OMat"}, "ground_state": {"method": "r²SCAN+rVV10", "program": "dft", "energy_above_hull_meV_per_atom": 42, "magnetic_order": "none"}, "notes_on_the_results": {"notes": ["Without the coupling, the valence edge at Γ has three levels within 507 meV. With it, the second pair of levels there lies 355 meV lower than the first, and the third 845 meV lower. The closest fit to one threefold level has a split-off energy of 569 meV. That doesn't count as a value, since levels so far apart may be unrelated, and fit by chance.", "Without the coupling, the conduction edge isn't a threefold level that lies clear of the other bands, so it gets no split-off energy."]}, "run_times": {"this_property": ["r²SCAN single point, 2 runs (6 atoms): 5 s (45 k-points) and 14 s (200 k-points) on 4 vCPUs.", "r²SCAN single point with band energies, 2 runs (6 atoms, 45 k-points): 19 s (bands at 104 k-points) and 20 s (bands at 38 k-points) on 4 vCPUs (Intel Xeon).", "r²SCAN+SOC single point with band energies (6 atoms, 45 k-points, with a search for the band edges over many further k-points): 9 s on 16 vCPUs (Intel Xeon).", "Together these used 6.3 vCPU-minutes."]}}